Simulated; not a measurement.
{"formula": "IrPtSn2", "space_group": "P-3m1", "property": "relaxed structure and formation energy", "method": {"name": "r²SCAN", "program": "our DFT code", "known_error": "On alloys and other crystals with few anions or none in our tests, it missed measured formation enthalpies by 0.05 eV per atom and volumes by 1.5% on average. Its competing phases and elements may have used one too. Put on one zero, their energies agreed within 0.13 meV per atom in nine of ten, but about one magnetic run in fifty ended in another state."}, "notes": ["A learned potential took the relaxation's first steps, and DFT finished it. No distortion of lower symmetry was looked for, except any that an order of spins or orbitals brings, so the crystal may be unstable against one.", "The values with spin–orbit coupling rest on a further run, with no atom moved. All the others leave it out. In our tests on six compounds, our DFT code and VASP differed by 0.01 eV per atom on average in the coupling's effect on the formation energy.", "The hull is built from a list of measured and predicted phases of these elements, in the same method. Most of those were relaxed by a learned potential and then loosely by DFT, which in a few left the potential's cell as it was.", "In our tests the cohesive energies of 22 transition metals missed by 0.4 eV per atom on average, and a compound carries its elements' errors in proportion.", "The states at the Fermi level are averaged over about 0.1 eV.", "The formation energy is relative to fcc Ir, fcc Pt and grey Sn.", "Our list of phases has no other structure of this formula, so none was compared.", "r²SCAN puts grey tin, the reference for Sn, about 0.1 eV per atom too far below white tin, the metal (against the real difference in Mehl et al., arXiv:2010.07168). So a metal's formation energy can be about 0.1 eV too high for each Sn atom, as our fit to measured intermetallics also finds, with a wide scatter. That changes its energy above the hull only where elemental Sn is a competing phase."], "structure": {"cell": {"a": 4.062, "c": 5.556}, "sites": [["Ir", "1a", 0, 0, 0], ["Pt", "1b", 0, 0, 0.5], ["Sn", "2d", "1/3", "2/3", 0.2408]], "relaxed_in": "r²SCAN", "before_relaxation": {"source": "a calculated one from the Open Quantum Materials Database", "space_group": "P-3m1", "cell": {"a": 4.104, "c": 5.581}, "sites": [["Ir", "1a", 0, 0, 0], ["Pt", "1b", 0, 0, 0.5], ["Sn", "2d", "1/3", "2/3", 0.2407]]}}, "values": {"formation_energy_eV_per_atom": -0.447, "energy_above_hull_meV_per_atom": 0, "cohesive_energy_eV_per_atom": 5.28, "band_gap_eV": 0.0, "states_at_fermi_level_per_eV_per_atom": 0.37, "unenhanced_sommerfeld_coefficient_mJ_per_K2_per_mol_of_atoms": 0.87, "density_g_per_cm3": 13.07, "volume_Å3_per_atom": 19.85, "magnetic_order": "none", "formation_energy_with_spin_orbit_eV_per_atom": -0.415, "band_gap_with_spin_orbit_eV": 0.0, "states_at_fermi_level_with_spin_orbit_per_eV_per_atom": 0.4, "dimensions_of_bonding": 3, "is_polar": false, "nearest_neighbours_Å": {"Ir–Sn": 2.7, "Pt–Sn": 2.75}, "neighbours": {"Ir": "6 Sn at 2.70 Å and 2 Pt at 2.78 Å", "Pt": "6 Sn at 2.75 Å and 2 Ir at 2.78 Å", "Sn": "3 Ir at 2.70 Å and 3 Pt at 2.75 Å"}, "shortest_distances_of_other_pairs_Å": {"Sn–Sn": 3.56}, "lowest_mixture_of_other_formulas": [{"formula": "IrPt3Sn4", "space_group": "P2/m", "share_of_atoms": 0.667, "formation_energy_eV_per_atom": -0.529, "structure_is_by_analogy": true}, {"formula": "IrSn", "space_group": "P6_3/mmc", "share_of_atoms": 0.333, "formation_energy_eV_per_atom": -0.253, "structure_is_from": "the Materials Project"}], "energy_above_that_mixture_meV_per_atom": -10}, "notes_on_the_results": {"notes": ["The relaxed crystal is itself among the listed phases, one from OQMD.", "No lower state came from starting with parallel or opposed spins."]}, "run_times": {"relaxation_and_ground_state": ["The learned potential PET-MAD, first guess at the structure, which DFT may not use (4 atoms): 11 s on 4 vCPUs (AMD EPYC).", "Our DFT code, r²SCAN single point, 8 runs: from 6 s (4 atoms, 576 k-points, light settings) to 13 s (8 atoms, 243 k-points, spin-polarised, light settings) on 4 vCPUs (AMD EPYC), summing to 69 s.", "Our DFT code, r²SCAN single point, 2 runs (8 atoms, 288 k-points, spin-polarised, light settings): 10 to 11 s each on 16 vCPUs (AMD EPYC).", "Our DFT code, r²SCAN relaxation (4 atoms, 486 k-points, 4 steps): 11 s on 4 vCPUs (AMD EPYC).", "Our DFT code, r²SCAN relaxation (4 atoms, 3,072 k-points, 4 steps): 12 s on 16 vCPUs (AMD EPYC).", "Our DFT code, r²SCAN single point with band energies (4 atoms, 700 k-points, bands at 325 k-points): 16 s on 4 vCPUs (AMD EPYC).", "Our DFT code, r²SCAN single point with density of states (4 atoms, 2,112 k-points): 22 s on 4 vCPUs (AMD EPYC).", "Our DFT code, r²SCAN+SOC single point with density of states (4 atoms, 2,112 k-points): 21 s on 16 vCPUs (AMD EPYC).", "Together these used 23 vCPU-minutes."]}}